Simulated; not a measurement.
{"formula": "Bi4Si3O12", "space_group": "I-43d", "property": "the electronic and static permittivities, Born charges and optical vibrations at Γ", "method": {"name": "the dielectric response, starting from the crystal as relaxed in r²SCAN+D3", "program": "our DFT code", "run_in": "r²SCAN+D3", "as_run": ["Our DFT code calculated the response to a field and the vibrations at Γ by perturbation theory in r²SCAN+D3, for the relaxed crystal."], "by_quantity": ["birefringence: r²SCAN+D3, of the electrons alone, at long wavelengths; in size", "refractive index: r²SCAN+D3, of the electrons alone, at long wavelengths"], "in_general": "Perturbation theory gives the electronic permittivity and, except in most magnets, the Born charges. Where it can't take the ground state's functional, another stands in. Harmonic vibrations give the ions' part. Against measurements, r²SCAN's electronic permittivity was typically 5% off (HSE06's 2%), at worst 31% high or 66% low, and the top frequency 3%. Across 120 crystals, r²SCAN's static permittivity was typically 4% off below 20, and 21% above. Our DFT code gives the electrons' response and force constants. A repeat uses VASP. Our own scripts take slopes where runs give only forces or Berry phases, impose symmetry and sum rules, find the modes, and apply Gonze and Lee's formulas."}, "notes": ["Our DFT code calculated the response to a field and the vibrations at Γ by perturbation theory in r²SCAN+D3, for the relaxed crystal."], "values": {"electronic_permittivity": 3.97, "static_permittivity": 15.7, "refractive_index": 1.992, "birefringence": 0, "lowest_optical_vibration_at_Γ_in_cm⁻¹": 55, "highest_vibration_at_Γ_without_the_longitudinal_shift_in_cm⁻¹": 989, "highest_vibration_at_Γ_with_the_longitudinal_shift_in_cm⁻¹": 1000}, "structure": {"cell": {"a": 10.253}, "sites": [["Bi", "16c", 0.0822, 0.0822, 0.0822], ["Si", "12a", 0.375, 0, 0.25], ["O", "48e", 0.0376, 0.1185, 0.6903]], "relaxed_in": "r²SCAN+D3", "starting_structure": "a measured one from the Crystallography Open Database"}, "notes_on_the_results": {"notes": ["Electronic permittivity ε∞, with the ions held: 3.97. Well below the gap and above the vibrations, the mean gives a refractive index of 1.992.", "Born charges in e, as means over directions: Bi +4.30 (principal values +3.61, +4.64 and +4.64), Si +3.64 (principal values +3.21, +3.86 and +3.86), O −2.34 (principal values −3.44, −2.41 and −1.18).", "Static permittivity, with the ions free and the cell held: 15.7. Of the 11.7 that the ions add to the mean, 7.32 comes from the vibration at 174 cm⁻¹ (kinetic energy 65% O, 19% Bi and 15% Si) and 1.00 from that at 68 cm⁻¹ (91% Bi). The polar vibrations' mean frequency, weighted by what each adds and taken over inverse squares, is 153 cm⁻¹.", "Optical vibrations at Γ, without the longitudinal shift, run from 55 to 989 cm⁻¹, and number 111. The lowest one's kinetic energy is 85% Bi and 13% O, and the highest one's 61% O and 39% Si. With the field that a long polar wave brings, the highest frequency in any direction is 1000 cm⁻¹."]}, "run_times": {"this_calculation": ["Our DFT code, r²SCAN+D3 DFPT Γ-point phonons, permittivity and Born charges with their ground state (38 atoms, 3×3×3 k-mesh): 10 min on 16 vCPUs (AMD EPYC)."]}}